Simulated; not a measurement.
{"formula": "CoGa2O4", "space_group": "Imma", "property": "electronic permittivity and Born charges", "method": {"name": "HSE06 perturbation theory, with the ions held, on the structure from r²SCAN+U (U = 2.3 eV on Co), in its magnetic order", "program": "dft", "known_error": "In our tests of HSE06 on 15 magnetic insulators, beside four in which it gave no value or didn't finish, the electronic permittivity was typically 6% from the measured one, and no crystal's mean error was much over 10%, except in two compounds of Eu, whose values were 20 and 51% too high."}, "notes": ["The indices and the reflectance, at normal incidence, hold well below the gap and above the vibrations, and the polarisability is by Clausius and Mossotti's relation. A single permittivity is a mean over directions, and the single index and the reflectance follow from the mean electronic permittivity. The principal indices are listed lowest first, and the birefringence is their spread.", "Tensors have x along a and y in the plane of a and b, and a Born tensor is that of the atom at its site's listed position, with a row for each direction of the field. An element's sites are numbered in the structure's order.", "The structure's stability wasn't tested in HSE06.", "The remaining notes are on the crystal's structure and ground state.", "In our tests on oxides, the gap in r²SCAN with a U missed measured ones by 0.5 eV on average, and was about as often too wide as too narrow.", "r²SCAN+U can choose the wrong magnetic order, or give one to a crystal that really has none."], "caution": "Some of these results are doubtful; see the notes after them.", "values": {"electronic_permittivity": 3.9, "refractive_index": 1.98, "principal_refractive_indices": [1.968, 1.969, 1.988], "birefringence": 0.02, "reflectance_below_the_gap": 0.107, "electronic_polarisability_Å3_per_formula_unit": 8.43, "electronic_permittivity_tensor": [[3.88, 0, 0], [0, 3.95, 0], [0, 0, 3.87]], "born_charges_e": [{"site": "Co", "mean": 2.08, "tensor": [[2.17, 0, 0.09], [0, 2.16, 0], [0.12, 0, 1.9]]}, {"site": "Ga1", "mean": 3.28, "tensor": [[3.08, 0, 0], [0, 3.42, 0.05], [0, 0, 3.33]]}, {"site": "Ga2", "mean": 3.06, "tensor": [[3.15, 0, 0], [0, 2.98, 0], [0, 0, 3.06]]}, {"site": "O1", "mean": -2.07, "tensor": [[-1.79, 0, 0], [0, -2.32, 0.27], [0, 0.27, -2.1]]}, {"site": "O2", "mean": -2.14, "tensor": [[-2.41, 0, 0.38], [0, -1.96, 0], [0.37, 0, -2.04]]}]}, "measured": ["Measured on CoGa2O4 (spinel, Fd-3m): refractive index 2.212 (single crystal, at 300 nm, ellipsometry).", "Measured on CoGa2O4 (spinel, Fd-3m): refractive index 1.999 (single crystal, at 600 nm, ellipsometry).", "Measured on CoGa2O4 (spinel, Fd-3m): refractive index 1.98 (single crystal, at 800 nm, ellipsometry)."], "structure": {"cell": {"a": 5.794, "b": 5.936, "c": 8.355}, "sites": [["Co", "4c", 0.25, 0.25, 0.25], ["Ga", "4a", 0, 0, 0], ["Ga", "4e", 0, 0.25, 0.6345], ["O", "8h", 0, 0.0043, 0.235], ["O", "8i", 0.2349, 0.25, 0.9978]], "relaxed_in": "r²SCAN+U (U = 2.3 eV on Co)", "starting_structure": "a calculated one from the Alexandria database"}, "ground_state": {"method": "r²SCAN+U", "program": "dft", "energy_above_hull_meV_per_atom": 22, "magnetic_order": "antiferromagnetic"}, "notes_on_the_results": {"notes": ["Those differ slightly, which adds to the error of any difference between the runs, and can by itself fail a check.", "The field's first k-mesh was too coarse, so HSE06's response is from a finer one.", "The remaining notes are on the crystal's structure and ground state.", "The crystal lies 22 meV per atom above another structure of this formula, one from the Materials Project in space group Fd-3m."]}, "run_times": {"this_property": ["HSE06 single point (28 atoms, 3×3×3 k-mesh, spin-polarised): 6.6 min on 16 vCPUs (Intel Xeon).", "HSE06 DFPT permittivity and Born charges with their ground state (28 atoms, 3×3×3 k-mesh, spin-polarised): 52 min on 32 vCPUs (Intel Xeon).", "PBEsol+U single point, 2 runs (28 atoms, 36 k-points, spin-polarised): 17 to 20 s each on 4 vCPUs (AMD EPYC).", "PBEsol+U single point (28 atoms, 150 k-points, spin-polarised): 22 s on 16 vCPUs (Intel Xeon).", "PBEsol+U search for the lowest filling of the orbitals (28 atoms, 8 k-points, spin-polarised, light settings): 1.8 min on 4 vCPUs (AMD EPYC).", "PBEsol+U single point with band energies, 2 runs (28 atoms, 150 k-points, spin-polarised): 20 s (bands at 4 k-points) and 24 s (bands at 72 k-points) on 16 vCPUs (Intel Xeon).", "HSE06 DFPT permittivity and Born charges with their ground state (28 atoms, 64 k-points, further k-points of its own for the field's response, spin-polarised): 64 min on 32 vCPUs (Intel Xeon).", "Together these used 64 vCPU-hours."]}}